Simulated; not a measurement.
{"material": "amorphous La₀.₈Ta₀.₂O₁.₇ on Si", "family": "amorphous insulators on silicon, germanium and other cubic channels", "design": {"channel": "Si", "host": "La", "guest": "Ta", "share": 0.2, "nitrogen": 0}, "what": "one periodic stack of amorphous La₀.₈Ta₀.₂O₁.₇ and Si(001), with two interfaces", "formula": "La32Ta8O84Si88", "method": "A stack is periodic, with two abrupt interfaces on Si(001), and has no native oxide, interlayer, hydrogen or fixed charge. The insulator has just enough extra anions to take the electrons of the faces' cut bonds. The insulator was melted and quenched between the faces by the learned potential PET-MAD, with every mass set to 25 u, under restraints that keep the channel whole, its back bonds free of anions, the anions apart and the film unpolarised. Then r²SCAN relaxed it for up to about eight steps at one k-point, with the channel's inner planes held, and lined up the two sides by the potentials at their atoms. The insulator's edges are medians over 6 cells of the glass alone, which PET-MAD quenched and r²SCAN relaxed. They are from PBE0 with 1/ε∞ of exact exchange, in one snapshot of PET-MAD's zero-point and 300 K vibrations. The channel's edges are HSE06's at r²SCAN's lattice, with the valence edge raised as spin–orbit coupling raises r²SCAN's. The code is our DFT code, but for the channel's lattice and spin–orbit shift and the glass's ε∞, which are VASP's.", "check_against_measurements": {"summary": "This method failed its check, against internal photoemission from one group on 12 channels and photoemission from seven groups on silicon. Between channels, a change in the insulator's conduction edge over the channel's valence edge was 0.68 eV off (root mean square), where 0.5 was allowed and predicting no change gives 0.70. A change of insulator was 0.69 eV off for electrons, against 0.64, and 0.87 for holes, against 0.92. Without silica, both were about twice as far off as predicting no change. Against internal photoemission, the conduction edges of insulators other than silica lay 0.5 eV too low on silicon, on average, and 0.5 eV too high on germanium. Barriers for holes were 0.7 eV too high on average, and Al₂O₃'s and HfO₂'s on silicon 0.9 to 2.3 eV too high. Nine of the alloy channels weren't compared, SiGe among them. The channel's gap, which the barrier for electrons subtracts, is unchecked, as are the density, the permittivity and the bonds.", "properties": {}}, "caveats": ["The potential feels no long-range field, and it sets where the ions near the interface end up, and so the interface's dipole. Melting eight pairs again in r²SCAN moved their mean barriers by up to 0.7 eV, and the standard errors leave that out.", "A stack has a gap if r²SCAN gives it over 0.3 eV at its one k-point. The others are averaged in, and the mean is unsound if they are the majority.", "By our own rule, a cell is partly crystallised if its cations' strongest Bragg peak is over half a perfect crystal's. Glassy ones have 0.15 to 0.4 of it, and some lie between.", "The hybrid's gaps of these glasses can miss those of real films by about 2 eV either way. Silica's is 9.9 eV against a measured 8.9 (Afanas'ev and Stesmans, 2000)."], "against_photoemission": "This very pair wasn't compared. In the check's AlLaO₃ on Si, the insulator's conduction edge over the channel's valence edge is within 0.1 eV of one group's measured value, and the barrier for holes is 0.36 eV above what follows from that group's gap of the insulator. In the check's LaLuO₃ on Si, the insulator's conduction edge over the channel's valence edge is 0.12 eV below one group's measured value, and the barrier for holes is 0.21 eV above what follows from that group's gap of the insulator. In the check's LaScO₃ on Si, the insulator's conduction edge over the channel's valence edge is 0.18 eV below one group's measured value, and the barrier for holes is within 0.1 eV of what follows from that group's gap of the insulator. This design may miss by another amount.", "this_stack": {"electron_barrier_ev": 3.087, "hole_barrier_ev": 1.282, "r2scan_gap_at_one_k_point_ev": 0.045}, "mean_of_all_stacks": {"electron_barrier_ev": 2.065, "hole_barrier_ev": 2.306, "percent_with_a_gap": 90.0}, "partly_crystallised": false, "strongest_bragg_peak_of_the_cations": 0.221, "mean_atom_of_the_channel_faces": {"bonds_to_insulator_anions": 1.875, "bonds_to_insulator_cations": 0.0, "bonds_along_the_face": 0.125, "share_with_under_four_bonds": 0.0}, "largest_force_left_ev_angstrom": 0.613, "quench_ps": 14.1, "structure_from_learned_potential": {"lattice_angstrom": [[10.88, 0.0, 0.0], [0.0, 10.88, 0.0], [0.0, 0.0, 31.881]], "sites_fractional": [["Si", 0.0305, 0.0214, 0.4319], ["Si", 0.2357, 0.2291, 0.4268], ["Si", 0.9823, 0.4808, 0.4239], ["Si", 0.2798, 0.7736, 0.4307], ["Si", 0.4756, 0.9887, 0.4254], ["Si", 0.7729, 0.2661, 0.4218], ["Si", 0.5259, 0.5255, 0.4302], ["Si", 0.7418, 0.7233, 0.4262], ["Si", 0.1306, 0.374, 0.3851], ["Si", 0.3684, 0.121, 0.3817], ["Si", 0.1299, 0.8752, 0.3881], ["Si", 0.3804, 0.628, 0.387], ["Si", 0.6218, 0.3761, 0.3853], ["Si", 0.8843, 0.1185, 0.3845], ["Si", 0.6271, 0.8741, 0.3862], ["Si", 0.8761, 0.6211, 0.3813], ["Si", 0.0033, 0.2509, 0.3415], ["Si", 0.2457, 0.9961, 0.3405], ["Si", 0.0029, 0.7532, 0.3426], ["Si", 0.2538, 0.5027, 0.3431], ["Si", 0.4982, 0.2498, 0.342], ["Si", 0.7512, 0.9987, 0.3424], ["Si", 0.5015, 0.7511, 0.342], ["Si", 0.7471, 0.4976, 0.3404], ["Si", 0.125, 0.125, 0.2986], ["Si", 0.375, 0.375, 0.2986], ["Si", 0.125, 0.625, 0.2986], ["Si", 0.375, 0.875, 0.2986], ["Si", 0.625, 0.125, 0.2986], ["Si", 0.875, 0.375, 0.2986], ["Si", 0.625, 0.625, 0.2986], ["Si", 0.875, 0.875, 0.2986], ["Si", 0.0, 0.0, 0.2559], ["Si", 0.25, 0.25, 0.2559], ["Si", 0.0, 0.5, 0.2559], ["Si", 0.25, 0.75, 0.2559], ["Si", 0.5, 0.0, 0.2559], ["Si", 0.75, 0.25, 0.2559], ["Si", 0.5, 0.5, 0.2559], ["Si", 0.75, 0.75, 0.2559], ["Si", 0.125, 0.375, 0.2133], ["Si", 0.375, 0.125, 0.2133], ["Si", 0.125, 0.875, 0.2133], ["Si", 0.375, 0.625, 0.2133], ["Si", 0.625, 0.375, 0.2133], ["Si", 0.875, 0.125, 0.2133], ["Si", 0.625, 0.875, 0.2133], ["Si", 0.875, 0.625, 0.2133], ["Si", 0.0, 0.25, 0.1706], ["Si", 0.25, 0.0, 0.1706], ["Si", 0.0, 0.75, 0.1706], ["Si", 0.25, 0.5, 0.1706], ["Si", 0.5, 0.25, 0.1706], ["Si", 0.75, 0.0, 0.1706], ["Si", 0.5, 0.75, 0.1706], ["Si", 0.75, 0.5, 0.1706], ["Si", 0.125, 0.125, 0.128], ["Si", 0.375, 0.375, 0.128], ["Si", 0.125, 0.625, 0.128], ["Si", 0.375, 0.875, 0.128], ["Si", 0.625, 0.125, 0.128], ["Si", 0.875, 0.375, 0.128], ["Si", 0.625, 0.625, 0.128], ["Si", 0.875, 0.875, 0.128], ["Si", 0.0051, 0.9983, 0.0863], ["Si", 0.2534, 0.2468, 0.086], ["Si", 0.9997, 0.4997, 0.0841], ["Si", 0.2489, 0.7505, 0.0841], ["Si", 0.5004, 0.0007, 0.0833], ["Si", 0.7494, 0.2493, 0.0839], ["Si", 0.5001, 0.4988, 0.0858], ["Si", 0.7508, 0.7466, 0.0872], ["Si", 0.1319, 0.3731, 0.0441], ["Si", 0.3739, 0.1267, 0.04], ["Si", 0.1241, 0.8761, 0.0407], ["Si", 0.3743, 0.6214, 0.043], ["Si", 0.6189, 0.3732, 0.0414], ["Si", 0.8837, 0.1234, 0.0438], ["Si", 0.6307, 0.8694, 0.0438], ["Si", 0.8691, 0.6244, 0.0423], ["Si", 0.0317, 0.2303, 0.0009], ["Si", 0.2349, 0.0171, 0.9963], ["Si", 0.957, 0.7861, 0.0034], ["Si", 0.263, 0.4849, 0.9989], ["Si", 0.4708, 0.2757, 0.9956], ["Si", 0.7981, 0.9553, 0.0074], ["Si", 0.5234, 0.7229, 0.0027], ["Si", 0.7288, 0.5124, 0.9987], ["O", 0.9792, 0.968, 0.476], ["La", 0.4462, 0.7026, 0.5208], ["O", 0.3643, 0.1944, 0.6645], ["O", 0.5942, 0.8763, 0.5173], ["O", 0.7878, 0.4469, 0.9589], ["O", 0.266, 0.8511, 0.8567], ["La", 0.7398, 0.9898, 0.4736], ["O", 0.7611, 0.0066, 0.9611], ["O", 0.9481, 0.1744, 0.7086], ["O", 0.9851, 0.2901, 0.9581], ["La", 0.9758, 0.7267, 0.7251], ["La", 0.0679, 0.4941, 0.8142], ["O", 0.0611, 0.6596, 0.8755], ["O", 0.8689, 0.1116, 0.6266], ["O", 0.6648, 0.3336, 0.5448], ["La", 0.8972, 0.3931, 0.7142], ["La", 0.3926, 0.7307, 0.8166], ["O", 0.531, 0.0718, 0.4628], ["La", 0.1711, 0.2277, 0.5313], ["O", 0.3673, 0.8044, 0.5856], ["La", 0.0742, 0.8385, 0.8219], ["O", 0.9055, 0.1887, 0.8861], ["O", 0.732, 0.6987, 0.9106], ["O", 0.2373, 0.724, 0.4765], ["O", 0.038, 0.5802, 0.6285], ["O", 0.8762, 0.373, 0.4341], ["O", 0.1682, 0.4193, 0.5637], ["O", 0.6692, 0.1177, 0.8843], ["O", 0.3751, 0.2292, 0.5567], ["O", 0.4122, 0.7065, 0.738], ["La", 0.1313, 0.126, 0.671], ["O", 0.2739, 0.9479, 0.6664], ["O", 0.2986, 0.2747, 0.4699], ["O", 0.0603, 0.5018, 0.7322], ["O", 0.827, 0.8478, 0.8375], ["O", 0.553, 0.3034, 0.8303], ["O", 0.4752, 0.771, 0.9578], ["La", 0.8025, 0.6228, 0.6195], ["O", 0.9353, 0.6586, 0.7903], ["La", 0.8419, 0.3979, 0.5132], ["La", 0.973, 0.9886, 0.5824], ["O", 0.9071, 0.5357, 0.5605], ["O", 0.4804, 0.4852, 0.4764], ["O", 0.1213, 0.3341, 0.6407], ["La", 0.8549, 0.8813, 0.9062], ["O", 0.8829, 0.4562, 0.8571], ["Ta", 0.555, 0.6741, 0.9088], ["O", 0.9648, 0.2858, 0.5584], ["O", 0.466, 0.9698, 0.7317], ["O", 0.9887, 0.9502, 0.7505], ["La", 0.3319, 0.0873, 0.7905], ["La", 0.2078, 0.766, 0.9192], ["O", 0.9654, 0.298, 0.7845], ["La", 0.4789, 0.0337, 0.8918], ["Ta", 0.5293, 0.3804, 0.7794], ["La", 0.788, 0.2622, 0.8323], ["O", 0.4725, 0.7993, 0.6648], ["O", 0.4922, 0.99, 0.8212], ["La", 0.3447, 0.3956, 0.6072], ["O", 0.8132, 0.7745, 0.4672], ["La", 0.7207, 0.2429, 0.6088], ["O", 0.1879, 0.5508, 0.9622], ["O", 0.5828, 0.5295, 0.8772], ["La", 0.1119, 0.1477, 0.8897], ["Ta", 0.5069, 0.2619, 0.6893], ["O", 0.1666, 0.158, 0.7416], ["La", 0.6275, 0.6645, 0.72], ["Ta", 0.0039, 0.1219, 0.7681], ["Ta", 0.6696, 0.9, 0.5719], ["Ta", 0.471, 0.6771, 0.6227], ["La", 0.3735, 0.0225, 0.6068], ["O", 0.0593, 0.7978, 0.5617], ["O", 0.2874, 0.9681, 0.9526], ["O", 0.5415, 0.3413, 0.6376], ["O", 0.4331, 0.5629, 0.5714], ["O", 0.6564, 0.1788, 0.6852], ["O", 0.7339, 0.2204, 0.4687], ["O", 0.5908, 0.0225, 0.6021], ["O", 0.6335, 0.6284, 0.4429], ["O", 0.3757, 0.6249, 0.8945], ["O", 0.8286, 0.5963, 0.6936], ["La", 0.9956, 0.5008, 0.9199], ["O", 0.6907, 0.4418, 0.772], ["O", 0.7831, 0.0079, 0.5427], ["O", 0.398, 0.4763, 0.7995], ["O", 0.0512, 0.9359, 0.8933], ["O", 0.0082, 0.5284, 0.471], ["O", 0.1294, 0.123, 0.9848], ["O", 0.7522, 0.8362, 0.7234], ["O", 0.0971, 0.0784, 0.8178], ["O", 0.5303, 0.2209, 0.9537], ["O", 0.5427, 0.8048, 0.8733], ["O", 0.0153, 0.9152, 0.6526], ["Ta", 0.0226, 0.4237, 0.6015], ["O", 0.2042, 0.6454, 0.7923], ["La", 0.3788, 0.4023, 0.8761], ["O", 0.6165, 0.6106, 0.985], ["La", 0.1633, 0.7599, 0.6277], ["O", 0.6029, 0.5921, 0.6473], ["O", 0.1877, 0.7323, 0.7], ["O", 0.4827, 0.2264, 0.7527], ["O", 0.9877, 0.7452, 0.9558], ["O", 0.6061, 0.7315, 0.5805], ["La", 0.6789, 0.9322, 0.7915], ["La", 0.5088, 0.2744, 0.4997], ["La", 0.8247, 0.0052, 0.6868], ["O", 0.2586, 0.8944, 0.7656], ["O", 0.334, 0.5876, 0.6466], ["O", 0.3307, 0.173, 0.8674], ["O", 0.1614, 0.3896, 0.8768], ["O", 0.8219, 0.1025, 0.7839], ["O", 0.3671, 0.3824, 0.9814], ["La", 0.759, 0.2169, 0.9386], ["O", 0.6153, 0.7189, 0.7909], ["O", 0.1269, 0.1333, 0.4458], ["Ta", 0.3474, 0.8606, 0.7153], ["O", 0.8654, 0.396, 0.6329], ["La", 0.0224, 0.7325, 0.4989], ["La", 0.2679, 0.55, 0.7249], ["La", 0.7643, 0.6294, 0.8348], ["O", 0.3864, 0.8773, 0.4439], ["O", 0.8027, 0.846, 0.6058], ["O", 0.1745, 0.0825, 0.587], ["O", 0.4858, 0.4261, 0.7154]]}, "structure_after_r2scan": {"lattice_angstrom": [[10.88, 0.0, 0.0], [0.0, 10.88, 0.0], [0.0, 0.0, 31.881]], "sites_fractional": [["Si", 0.0253, 0.0182, 0.4291], ["Si", 0.2329, 0.2258, 0.4273], ["Si", 0.9799, 0.4793, 0.4243], ["Si", 0.2726, 0.774, 0.4305], ["Si", 0.4726, 0.9882, 0.4249], ["Si", 0.7695, 0.2671, 0.423], ["Si", 0.5248, 0.5177, 0.4294], ["Si", 0.7387, 0.7199, 0.4255], ["Si", 0.1293, 0.3732, 0.3849], ["Si", 0.3674, 0.1223, 0.381], ["Si", 0.1277, 0.8742, 0.3857], ["Si", 0.3768, 0.6256, 0.3875], ["Si", 0.6218, 0.3741, 0.3834], ["Si", 0.8798, 0.1204, 0.3834], ["Si", 0.6243, 0.8722, 0.3853], ["Si", 0.8758, 0.6203, 0.3805], ["Si", 0.0023, 0.2508, 0.3416], ["Si", 0.2458, 0.9962, 0.3402], ["Si", 0.0017, 0.7515, 0.3419], ["Si", 0.2525, 0.5017, 0.3431], ["Si", 0.4977, 0.2487, 0.3414], ["Si", 0.7492, 0.9977, 0.3422], ["Si", 0.4986, 0.7481, 0.3424], ["Si", 0.7471, 0.4968, 0.3402], ["Si", 0.125, 0.125, 0.2986], ["Si", 0.375, 0.375, 0.2986], ["Si", 0.125, 0.625, 0.2986], ["Si", 0.375, 0.875, 0.2986], ["Si", 0.625, 0.125, 0.2986], ["Si", 0.875, 0.375, 0.2986], ["Si", 0.625, 0.625, 0.2986], ["Si", 0.875, 0.875, 0.2986], ["Si", 0.0, 0.0, 0.2559], ["Si", 0.25, 0.25, 0.2559], ["Si", 0.0, 0.5, 0.2559], ["Si", 0.25, 0.75, 0.2559], ["Si", 0.5, 0.0, 0.2559], ["Si", 0.75, 0.25, 0.2559], ["Si", 0.5, 0.5, 0.2559], ["Si", 0.75, 0.75, 0.2559], ["Si", 0.125, 0.375, 0.2133], ["Si", 0.375, 0.125, 0.2133], ["Si", 0.125, 0.875, 0.2133], ["Si", 0.375, 0.625, 0.2133], ["Si", 0.625, 0.375, 0.2133], ["Si", 0.875, 0.125, 0.2133], ["Si", 0.625, 0.875, 0.2133], ["Si", 0.875, 0.625, 0.2133], ["Si", 0.0, 0.25, 0.1706], ["Si", 0.25, 0.0, 0.1706], ["Si", 0.0, 0.75, 0.1706], ["Si", 0.25, 0.5, 0.1706], ["Si", 0.5, 0.25, 0.1706], ["Si", 0.75, 0.0, 0.1706], ["Si", 0.5, 0.75, 0.1706], ["Si", 0.75, 0.5, 0.1706], ["Si", 0.125, 0.125, 0.128], ["Si", 0.375, 0.375, 0.128], ["Si", 0.125, 0.625, 0.128], ["Si", 0.375, 0.875, 0.128], ["Si", 0.625, 0.125, 0.128], ["Si", 0.875, 0.375, 0.128], ["Si", 0.625, 0.625, 0.128], ["Si", 0.875, 0.875, 0.128], ["Si", 0.006, 0.9993, 0.0866], ["Si", 0.253, 0.2485, 0.0861], ["Si", 1.0, 0.4999, 0.0846], ["Si", 0.249, 0.7508, 0.0847], ["Si", 0.5011, 0.0006, 0.0838], ["Si", 0.7502, 0.2488, 0.0843], ["Si", 0.5009, 0.497, 0.0862], ["Si", 0.7499, 0.7472, 0.0872], ["Si", 0.132, 0.3762, 0.0442], ["Si", 0.377, 0.1294, 0.0413], ["Si", 0.1278, 0.879, 0.0413], ["Si", 0.3737, 0.6202, 0.0447], ["Si", 0.621, 0.3722, 0.042], ["Si", 0.8851, 0.1255, 0.0443], ["Si", 0.6305, 0.8716, 0.0435], ["Si", 0.8703, 0.6246, 0.0432], ["Si", 0.0329, 0.2327, 0.0012], ["Si", 0.239, 0.0231, 0.9972], ["Si", 0.9595, 0.788, 0.0059], ["Si", 0.2656, 0.4864, 0.9986], ["Si", 0.4726, 0.2769, 0.9958], ["Si", 0.7984, 0.9593, 0.0077], ["Si", 0.5226, 0.7205, 0.0048], ["Si", 0.7299, 0.5129, 0.9994], ["O", 0.9703, 0.9621, 0.4713], ["La", 0.4343, 0.7206, 0.5232], ["O", 0.341, 0.219, 0.6617], ["O", 0.5942, 0.8811, 0.513], ["O", 0.7863, 0.4491, 0.9589], ["O", 0.2639, 0.8868, 0.8604], ["La", 0.7405, 0.989, 0.4737], ["O", 0.7641, 0.0121, 0.9613], ["O", 0.9353, 0.218, 0.7114], ["O", 0.9877, 0.2923, 0.9583], ["La", 0.9814, 0.7699, 0.7261], ["La", 0.0652, 0.5287, 0.8141], ["O", 0.049, 0.6904, 0.8764], ["O", 0.8734, 0.1391, 0.633], ["O", 0.6547, 0.3413, 0.5469], ["La", 0.898, 0.4374, 0.7175], ["La", 0.3915, 0.7761, 0.8161], ["O", 0.5269, 0.0732, 0.4612], ["La", 0.1567, 0.2511, 0.5349], ["O", 0.3491, 0.8211, 0.5785], ["La", 0.0734, 0.8716, 0.8247], ["O", 0.9, 0.2258, 0.884], ["O", 0.7227, 0.7128, 0.9147], ["O", 0.2264, 0.7276, 0.4755], ["O", 0.0279, 0.6063, 0.6266], ["O", 0.8717, 0.3751, 0.4336], ["O", 0.1589, 0.4485, 0.5641], ["O", 0.6641, 0.1297, 0.8787], ["O", 0.358, 0.249, 0.5594], ["O", 0.419, 0.7563, 0.7355], ["La", 0.1134, 0.165, 0.6725], ["O", 0.2345, 0.981, 0.6663], ["O", 0.2918, 0.2686, 0.4707], ["O", 0.0719, 0.5284, 0.7318], ["O", 0.8376, 0.8658, 0.8418], ["O", 0.543, 0.3369, 0.8288], ["O", 0.4664, 0.7665, 0.9607], ["La", 0.8053, 0.6669, 0.6233], ["O", 0.9164, 0.6681, 0.7868], ["La", 0.8194, 0.423, 0.5149], ["La", 0.9537, 0.9973, 0.5898], ["O", 0.8977, 0.5748, 0.555], ["O", 0.4844, 0.4672, 0.4741], ["O", 0.1083, 0.3628, 0.6396], ["La", 0.8674, 0.8775, 0.9114], ["O", 0.8805, 0.4821, 0.858], ["Ta", 0.5469, 0.6965, 0.9085], ["O", 0.9494, 0.3187, 0.5577], ["O", 0.4335, 0.0329, 0.7207], ["O", 0.9863, 0.993, 0.7474], ["La", 0.3244, 0.1207, 0.7903], ["La", 0.2095, 0.7827, 0.92], ["O", 0.9579, 0.3349, 0.7857], ["La", 0.4651, 0.0546, 0.8917], ["Ta", 0.5187, 0.4106, 0.7768], ["La", 0.7772, 0.2972, 0.8314], ["O", 0.4322, 0.8482, 0.6552], ["O", 0.4754, 0.003, 0.8193], ["La", 0.3377, 0.4154, 0.6116], ["O", 0.8092, 0.7689, 0.4661], ["La", 0.7139, 0.2698, 0.6145], ["O", 0.1954, 0.5533, 0.9614], ["O", 0.5758, 0.5514, 0.8773], ["La", 0.1068, 0.1745, 0.89], ["Ta", 0.4861, 0.2605, 0.6916], ["O", 0.1589, 0.1992, 0.7429], ["La", 0.6375, 0.6976, 0.7279], ["Ta", 0.9985, 0.1618, 0.7696], ["Ta", 0.65, 0.9244, 0.57], ["Ta", 0.4624, 0.7031, 0.6236], ["La", 0.3528, 0.0394, 0.6086], ["O", 0.0426, 0.8151, 0.5643], ["O", 0.2964, 0.9771, 0.9541], ["O", 0.5312, 0.3569, 0.6431], ["O", 0.4314, 0.5808, 0.575], ["O", 0.6359, 0.1785, 0.6821], ["O", 0.7274, 0.2224, 0.4688], ["O", 0.5627, 0.0604, 0.5881], ["O", 0.6328, 0.6207, 0.4398], ["O", 0.3691, 0.653, 0.8908], ["O", 0.8321, 0.6385, 0.6943], ["La", 0.9944, 0.5097, 0.9195], ["O", 0.6774, 0.4792, 0.7683], ["O", 0.7822, 0.0104, 0.5414], ["O", 0.3857, 0.5064, 0.797], ["O", 0.0513, 0.9633, 0.8975], ["O", 0.0092, 0.5266, 0.4704], ["O", 0.1329, 0.1271, 0.9865], ["O", 0.744, 0.8749, 0.7332], ["O", 0.0904, 0.1087, 0.8186], ["O", 0.5303, 0.2195, 0.9541], ["O", 0.5414, 0.8361, 0.8767], ["O", 0.9808, 0.8872, 0.655], ["Ta", 0.0117, 0.451, 0.6008], ["O", 0.1934, 0.6914, 0.7925], ["La", 0.3748, 0.431, 0.8735], ["O", 0.6176, 0.611, 0.9886], ["La", 0.1581, 0.777, 0.6284], ["O", 0.5971, 0.6434, 0.6532], ["O", 0.1896, 0.7653, 0.7007], ["O", 0.4893, 0.2453, 0.7549], ["O", 0.9945, 0.744, 0.9588], ["O", 0.5909, 0.7554, 0.5798], ["La", 0.6837, 0.9642, 0.8041], ["La", 0.5006, 0.2655, 0.5058], ["La", 0.8087, 0.0395, 0.6956], ["O", 0.2526, 0.9297, 0.7658], ["O", 0.3272, 0.6112, 0.648], ["O", 0.3245, 0.1996, 0.8674], ["O", 0.1542, 0.4163, 0.8763], ["O", 0.816, 0.1347, 0.7841], ["O", 0.3701, 0.384, 0.9823], ["La", 0.7582, 0.2203, 0.9357], ["O", 0.6104, 0.751, 0.7971], ["O", 0.1225, 0.1287, 0.4414], ["Ta", 0.3302, 0.8999, 0.7133], ["O", 0.8504, 0.4333, 0.6308], ["La", 0.0102, 0.7244, 0.506], ["La", 0.2746, 0.5856, 0.7276], ["La", 0.7626, 0.651, 0.8371], ["O", 0.3803, 0.878, 0.4417], ["O", 0.7649, 0.885, 0.6122], ["O", 0.1528, 0.1021, 0.5863], ["O", 0.4558, 0.432, 0.7158]]}, "definitions": "The barrier for holes is the channel's valence edge less the insulator's, and that for electrons is the insulator's conduction edge less the channel's. By our own rule, the glass's valence edge passes over one filled level for every 20 anions, which in oxides usually puts it 0.2 to 0.7 eV under the highest, and with nitrogen can put it further. Its conduction edge passes over up to as many empty levels that are spread over fewer than ten atoms.", "run_times": ["r²SCAN and HSE06 on the channel's crystal in our DFT code (8 atoms): 26 s on 16 vCPUs (Intel Xeon).", "melt, quench and vibrations of the glass with PET-MAD, 6 runs (92 atoms): 777 to 932 s each on 4 vCPUs (Intel Xeon).", "r²SCAN relaxation of the glass in our DFT code, 6 runs (92 atoms): 192 to 1,017 s each on 16 vCPUs (AMD EPYC, Intel Xeon).", "levels of the glass in our DFT code, once with HSE06 and twice with dielectric-dependent PBE0, 6 runs (92 atoms): 218 to 322 s each on 16 vCPUs (AMD EPYC).", "melt and quench of the insulator on the channel with PET-MAD, 10 runs (212 atoms): 1,022 to 1,381 s each on 16 vCPUs (AMD EPYC).", "r²SCAN relaxation of the stack in our DFT code, 10 runs (212 atoms): 130 to 277 s each on 16 vCPUs (AMD EPYC, Intel Xeon)."]}